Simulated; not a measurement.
{"series": "Core levels after adsorption of AlCl3 on Ru(0001)", "what_changes": "how the surface is ended", "about": "These values are gathered from the members' own records, and the series may have further members that aren't given here. A pair of members is compared in the methods that have both. The methods disagree on it if two put it in opposite orders, each by more than any stated margin, and it's otherwise too close to tell if one is within that margin. Signs are counted likewise. A percentage is null where the mean size is within the margin. Agreement between methods doesn't show that they're right.", "quantities": [{"quantity": "Al 2p3/2 binding energy from the Fermi level, in eV", "methods_and_checks": ["Plane-wave PAW DFT in VASP 6.6.1, as the difference of total energies with and without a core hole, corrected on a surface for the hole's periodic images. Each functional takes the same structure, which r²SCAN+rVV10 in our DFT code relaxed, mostly from a learned potential's proposal. Each element's binding energies are tied to one measured line, so the functionals' agreement on their size shows little, and it's their changes between members that test them. The runs have a frozen core, and on our test molecules r²SCAN's 2p shifts of Al, Si, P and S were on average 6 to 7% larger than all-electron PySCF's, by up to 0.6 eV, and some metals' were off by as large a share or more. A small shift whose initial- and final-state parts nearly cancel can be off by a larger one. A member with unlike atoms of an element gives the sort that its note names. Unless the quantity names an element, that atom can be of another element from one member to the next, as the one that binds comes first. Outside metals each face has its own zero, its vacuum level, so a change of binding energy between faces includes that of their potentials, and spectra wouldn't show it as it stands. Members can differ in their site and coverage, and their own records have the known errors."], "members": [{"member": "bare Ru(0001)", "note": "2p3/2 of Al in AlCl3, bonded to 3 Cl, and to 3 Ru of the surface; its sort is unchecked against measurements", "r²SCAN": 73.56, "RPBE": 73.52, "PBEsol": 73.43}, {"member": "Ru(0001), with a full layer of H in fcc hollows", "note": "2p3/2 of Al in AlCl3, bonded to 3 Cl, and to Ru of the surface; its sort is unchecked against measurements", "r²SCAN": 73.67, "RPBE": 73.6, "PBEsol": 73.5}, {"member": "Ru(0001), with a quarter layer of O in hcp hollows (2×2)", "note": "2p3/2 of Al in AlCl3, bonded to 3 Cl, and to O of the surface; its sort is unchecked against measurements", "r²SCAN": 74.42, "RPBE": 74.34, "PBEsol": 74.17}], "agreement": {"margin": 0.1, "all methods": {"on_each_member's_sign": {"agree": 3, "disagree": 0}, "on_each_pair's_order": {"agree": 2, "disagree": 0, "too_close_to_tell": 1}}, "RPBE against r²SCAN": {"on_each_member's_sign": {"agree": 3, "disagree": 0}, "on_each_pair's_order": {"agree": 2, "disagree": 0, "too_close_to_tell": 1}, "mean_difference": -0.0633, "mean_absolute_difference_as_percent_of_the_mean_size": 0.1, "mean_absolute_difference_in_changes_between_members_as_percent_of_their_mean_size": 4.7}, "PBEsol against r²SCAN": {"on_each_member's_sign": {"agree": 3, "disagree": 0}, "on_each_pair's_order": {"agree": 2, "disagree": 0, "too_close_to_tell": 1}, "mean_difference": -0.183, "mean_absolute_difference_as_percent_of_the_mean_size": 0.2, "mean_absolute_difference_in_changes_between_members_as_percent_of_their_mean_size": 14.0}}}, {"quantity": "shift from free AlCl3's Al bonded to 3 Cl, in eV", "methods_and_checks": ["Plane-wave PAW DFT in VASP 6.6.1, as the difference of total energies with and without a core hole, corrected on a surface for the hole's periodic images. Each functional takes the same structure, which r²SCAN+rVV10 in our DFT code relaxed, mostly from a learned potential's proposal. Each element's binding energies are tied to one measured line, so the functionals' agreement on their size shows little, and it's their changes between members that test them. The runs have a frozen core, and on our test molecules r²SCAN's 2p shifts of Al, Si, P and S were on average 6 to 7% larger than all-electron PySCF's, by up to 0.6 eV, and some metals' were off by as large a share or more. A small shift whose initial- and final-state parts nearly cancel can be off by a larger one. A member with unlike atoms of an element gives the sort that its note names. Unless the quantity names an element, that atom can be of another element from one member to the next, as the one that binds comes first. Outside metals each face has its own zero, its vacuum level, so a change of binding energy between faces includes that of their potentials, and spectra wouldn't show it as it stands. Members can differ in their site and coverage, and their own records have the known errors."], "members": [{"member": "bare Ru(0001)", "note": "2p3/2 of Al in AlCl3, bonded to 3 Cl, and to 3 Ru of the surface; counted from free AlCl3's Al bonded to 3 Cl; its sort is unchecked against measurements", "r²SCAN": -4.03, "RPBE": -4.01, "PBEsol": -3.8}, {"member": "Ru(0001), with a full layer of H in fcc hollows", "note": "2p3/2 of Al in AlCl3, bonded to 3 Cl, and to Ru of the surface; counted from free AlCl3's Al bonded to 3 Cl; its sort is unchecked against measurements", "r²SCAN": -3.97, "RPBE": -3.95, "PBEsol": -3.88}, {"member": "Ru(0001), with a quarter layer of O in hcp hollows (2×2)", "note": "2p3/2 of Al in AlCl3, bonded to 3 Cl, and to O of the surface; counted from free AlCl3's Al bonded to 3 Cl; its sort is unchecked against measurements", "r²SCAN": -3.01, "RPBE": -3.03, "PBEsol": -2.94}], "agreement": {"margin": 0.1, "all methods": {"on_each_member's_sign": {"agree": 3, "disagree": 0}, "on_each_pair's_order": {"agree": 2, "disagree": 0, "too_close_to_tell": 1}}, "RPBE against r²SCAN": {"on_each_member's_sign": {"agree": 3, "disagree": 0}, "on_each_pair's_order": {"agree": 2, "disagree": 0, "too_close_to_tell": 1}, "mean_difference": 0.00667, "mean_absolute_difference_as_percent_of_the_mean_size": 0.5, "mean_absolute_difference_in_changes_between_members_as_percent_of_their_mean_size": 3.9}, "PBEsol against r²SCAN": {"on_each_member's_sign": {"agree": 3, "disagree": 0}, "on_each_pair's_order": {"agree": 2, "disagree": 0, "too_close_to_tell": 1}, "mean_difference": 0.13, "mean_absolute_difference_as_percent_of_the_mean_size": 3.5, "mean_absolute_difference_in_changes_between_members_as_percent_of_their_mean_size": 15.7}}}, {"quantity": "Cl 2p3/2 binding energy from the Fermi level, in eV", "methods_and_checks": ["Plane-wave PAW DFT in VASP 6.6.1, as the difference of total energies with and without a core hole, corrected on a surface for the hole's periodic images. Each functional takes the same structure, which r²SCAN+rVV10 in our DFT code relaxed, mostly from a learned potential's proposal. Each element's binding energies are tied to one measured line, so the functionals' agreement on their size shows little, and it's their changes between members that test them. The runs have a frozen core, and on our test molecules r²SCAN's 2p shifts of Al, Si, P and S were on average 6 to 7% larger than all-electron PySCF's, by up to 0.6 eV, and some metals' were off by as large a share or more. A small shift whose initial- and final-state parts nearly cancel can be off by a larger one. A member with unlike atoms of an element gives the sort that its note names. Unless the quantity names an element, that atom can be of another element from one member to the next, as the one that binds comes first. Outside metals each face has its own zero, its vacuum level, so a change of binding energy between faces includes that of their potentials, and spectra wouldn't show it as it stands. Members can differ in their site and coverage, and their own records have the known errors."], "members": [{"member": "bare Ru(0001)", "note": "2p3/2 of Cl in AlCl3, bonded to Al, and to Ru of the surface; its sort is unchecked against measurements", "r²SCAN": 198.63, "RPBE": 198.65, "PBEsol": 198.65}, {"member": "Ru(0001), with a full layer of H in fcc hollows", "note": "2p3/2 of Cl in AlCl3, bonded to Al; its sort is unchecked against measurements", "r²SCAN": 197.88, "RPBE": 197.92, "PBEsol": 197.92}, {"member": "Ru(0001), with a quarter layer of O in hcp hollows (2×2)", "note": "2p3/2 of Cl in AlCl3, bonded to Al, and to Ru of the surface; its sort is unchecked against measurements", "r²SCAN": 198.78, "RPBE": 198.82, "PBEsol": 198.8}], "agreement": {"margin": 0.1, "all methods": {"on_each_member's_sign": {"agree": 3, "disagree": 0}, "on_each_pair's_order": {"agree": 3, "disagree": 0}}, "RPBE against r²SCAN": {"on_each_member's_sign": {"agree": 3, "disagree": 0}, "on_each_pair's_order": {"agree": 3, "disagree": 0}, "mean_difference": 0.0333, "mean_absolute_difference_as_percent_of_the_mean_size": 0.0, "mean_absolute_difference_in_changes_between_members_as_percent_of_their_mean_size": 2.2}, "PBEsol against r²SCAN": {"on_each_member's_sign": {"agree": 3, "disagree": 0}, "on_each_pair's_order": {"agree": 3, "disagree": 0}, "mean_difference": 0.0267, "mean_absolute_difference_as_percent_of_the_mean_size": 0.0, "mean_absolute_difference_in_changes_between_members_as_percent_of_their_mean_size": 2.2}}}, {"quantity": "shift from free AlCl3's Cl bonded to Al, in eV", "methods_and_checks": ["Plane-wave PAW DFT in VASP 6.6.1, as the difference of total energies with and without a core hole, corrected on a surface for the hole's periodic images. Each functional takes the same structure, which r²SCAN+rVV10 in our DFT code relaxed, mostly from a learned potential's proposal. Each element's binding energies are tied to one measured line, so the functionals' agreement on their size shows little, and it's their changes between members that test them. The runs have a frozen core, and on our test molecules r²SCAN's 2p shifts of Al, Si, P and S were on average 6 to 7% larger than all-electron PySCF's, by up to 0.6 eV, and some metals' were off by as large a share or more. A small shift whose initial- and final-state parts nearly cancel can be off by a larger one. A member with unlike atoms of an element gives the sort that its note names. Unless the quantity names an element, that atom can be of another element from one member to the next, as the one that binds comes first. Outside metals each face has its own zero, its vacuum level, so a change of binding energy between faces includes that of their potentials, and spectra wouldn't show it as it stands. Members can differ in their site and coverage, and their own records have the known errors."], "members": [{"member": "bare Ru(0001)", "note": "2p3/2 of Cl in AlCl3, bonded to Al, and to Ru of the surface; counted from free AlCl3's Cl bonded to Al; its sort is unchecked against measurements", "r²SCAN": -2.76, "RPBE": -2.82, "PBEsol": -2.62}, {"member": "Ru(0001), with a full layer of H in fcc hollows", "note": "2p3/2 of Cl in AlCl3, bonded to Al; counted from free AlCl3's Cl bonded to Al; its sort is unchecked against measurements", "r²SCAN": -3.54, "RPBE": -3.58, "PBEsol": -3.49}, {"member": "Ru(0001), with a quarter layer of O in hcp hollows (2×2)", "note": "2p3/2 of Cl in AlCl3, bonded to Al, and to Ru of the surface; counted from free AlCl3's Cl bonded to Al; its sort is unchecked against measurements", "r²SCAN": -2.44, "RPBE": -2.5, "PBEsol": -2.34}], "agreement": {"margin": 0.1, "all methods": {"on_each_member's_sign": {"agree": 3, "disagree": 0}, "on_each_pair's_order": {"agree": 3, "disagree": 0}}, "RPBE against r²SCAN": {"on_each_member's_sign": {"agree": 3, "disagree": 0}, "on_each_pair's_order": {"agree": 3, "disagree": 0}, "mean_difference": -0.0533, "mean_absolute_difference_as_percent_of_the_mean_size": 1.8, "mean_absolute_difference_in_changes_between_members_as_percent_of_their_mean_size": 1.8}, "PBEsol against r²SCAN": {"on_each_member's_sign": {"agree": 3, "disagree": 0}, "on_each_pair's_order": {"agree": 3, "disagree": 0}, "mean_difference": 0.0967, "mean_absolute_difference_as_percent_of_the_mean_size": 3.3, "mean_absolute_difference_in_changes_between_members_as_percent_of_their_mean_size": 8.2}}}, {"quantity": "shift from the substrate's own line, of a surface atom that the species has changed, in eV", "methods_and_checks": ["Plane-wave PAW DFT in VASP 6.6.1, as the difference of total energies with and without a core hole, corrected on a surface for the hole's periodic images. Each functional takes the same structure, which r²SCAN+rVV10 in our DFT code relaxed, mostly from a learned potential's proposal. Each element's binding energies are tied to one measured line, so the functionals' agreement on their size shows little, and it's their changes between members that test them. The runs have a frozen core, and on our test molecules r²SCAN's 2p shifts of Al, Si, P and S were on average 6 to 7% larger than all-electron PySCF's, by up to 0.6 eV, and some metals' were off by as large a share or more. A small shift whose initial- and final-state parts nearly cancel can be off by a larger one. A member with unlike atoms of an element gives the sort that its note names. Unless the quantity names an element, that atom can be of another element from one member to the next, as the one that binds comes first. Outside metals each face has its own zero, its vacuum level, so a change of binding energy between faces includes that of their potentials, and spectra wouldn't show it as it stands. Members can differ in their site and coverage, and their own records have the known errors."], "members": [{"member": "bare Ru(0001)", "note": "3d5/2 of surface Ru bonded to 9 Ru, and to Cl and Al of the species; its sort is unchecked against measurements", "r²SCAN": -0.22, "RPBE": -0.21, "PBEsol": -0.18}, {"member": "Ru(0001), with a full layer of H in fcc hollows", "note": "3d5/2 of surface Ru bonded to 3 H and 9 Ru, and to Al of the species; its sort is unchecked against measurements", "r²SCAN": -0.22, "RPBE": -0.21, "PBEsol": -0.26}, {"member": "Ru(0001), with a quarter layer of O in hcp hollows (2×2)", "note": "3d5/2 of surface Ru bonded to 9 Ru, and to Cl of the species; its sort is unchecked against measurements", "r²SCAN": -0.34, "RPBE": -0.31, "PBEsol": -0.28}], "agreement": {"margin": 0.1, "all methods": {"on_each_member's_sign": {"agree": 3, "disagree": 0}, "on_each_pair's_order": {"agree": 0, "disagree": 0, "too_close_to_tell": 3}}, "RPBE against r²SCAN": {"on_each_member's_sign": {"agree": 3, "disagree": 0}, "on_each_pair's_order": {"agree": 0, "disagree": 0, "too_close_to_tell": 3}, "mean_difference": 0.0167, "mean_absolute_difference_as_percent_of_the_mean_size": 6.4, "mean_absolute_difference_in_changes_between_members_as_percent_of_their_mean_size": null}, "PBEsol against r²SCAN": {"on_each_member's_sign": {"agree": 3, "disagree": 0}, "on_each_pair's_order": {"agree": 0, "disagree": 0, "too_close_to_tell": 3}, "mean_difference": 0.02, "mean_absolute_difference_as_percent_of_the_mean_size": 17.9, "mean_absolute_difference_in_changes_between_members_as_percent_of_their_mean_size": null}}}]}